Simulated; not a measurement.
{"formula": "Li4WO5", "space_group": "P-1", "property": "point defect", "of": {"defect": "V on Li's site", "site": ["Li", "2i", 0.0703, 0.1929, 0.6977]}, "method": {"name": "HSE06 supercell at one k-point, with the atoms held where r²SCAN left them after a search in PBEsol, and corrected for its size", "program": "VASP 6.6.1, with our DFT code for the band gap and the permittivities, and pydefect 0.10.1 for the correction", "known_error": "Twelve levels of V to Ni in five semiconductors, none an oxide or halide, lay 0.2 eV too near the valence band on average and up to 0.75."}, "notes": ["Only the nearest neighbours are listed, so longer bonds may be left out.", "The remaining notes are on the crystal's structure and ground state.", "In a wide-gap oxide of Ti, V, Nb, Ta, Mo or W, the gap in r²SCAN is typically 0 to 15% below the measured edge of absorption, by our tests."], "caution": "Some of these results are doubtful; see the notes after them.", "structure": {"cell": {"a": 5.059, "b": 5.094, "c": 7.703, "alpha": 108.5, "beta": 101.8, "gamma": 101.29}, "sites": [["Li", "1a", 0, 0, 0], ["Li", "1f", 0.5, 0, 0.5], ["Li", "2i", 0.0703, 0.1929, 0.6977], ["Li", "2i", 0.1945, 0.3846, 0.3893], ["Li", "2i", 0.2788, 0.5965, 0.0982], ["W", "2i", 0.3917, 0.7795, 0.7821], ["O", "2i", 0.0737, 0.6094, 0.8451], ["O", "2i", 0.1663, 0.8118, 0.5722], ["O", "2i", 0.2779, 0.0107, 0.249], ["O", "2i", 0.3684, 0.1752, 0.9583], ["O", "2i", 0.4494, 0.4313, 0.664]], "relaxed_in": "r²SCAN", "starting_structure": "a calculated one from the Open Quantum Materials Database"}, "values": {"host_band_gap_eV": 5.06, "stable_charges": [4, 3, 2, 1, -1, -2, -3], "further_charges_may_be_stable": true, "transition_levels": [{"charges": "+4/+3", "above_valence_band_eV": 1.65, "below_conduction_band_eV": 3.41}, {"charges": "+3/+2", "above_valence_band_eV": 2.15, "below_conduction_band_eV": 2.91}, {"charges": "+2/+1", "above_valence_band_eV": 3.51, "below_conduction_band_eV": 1.55}, {"charges": "+1/-1", "above_valence_band_eV": 4.03, "below_conduction_band_eV": 1.03}, {"charges": "-1/-2", "above_valence_band_eV": 4.54, "below_conduction_band_eV": 0.52}, {"charges": "-2/-3", "above_valence_band_eV": 4.89, "below_conduction_band_eV": 0.17}]}, "ground_state": {"method": "r²SCAN", "program": "our DFT code", "energy_above_hull_meV_per_atom": 0, "magnetic_order": "none"}, "notes_on_the_results": {"notes": ["Charges from +4 to −4 were calculated, in a supercell of 100 atoms whose images lie 10.1 Å apart. There, at one mean-value k-point, away from Γ, VASP relaxed 55 defect structures with PBEsol, and then, with r²SCAN, the best at each charge that the defect held. A relaxation stops, often at its first step in the second functional, once it is predicted to gain under 4 meV more in the first or 8 meV in the second, and that gain is counted. One that runs out of steps may have up to 50 meV left. The size correction (after Kumagai and Oba) uses a static permittivity of 15 to 23 by axis. Of three sites it is on the one that is lowest at a charge of +4, by 0.35 and 0.57 eV in PBEsol. Its other charges were started only there, and on another site its levels may differ. Of the five sites that Li has, only three were calculated.", "VASP then ran HSE06 on nine of the defect's structures and on the perfect cell, with the atoms held. Those are the states that were stable in r²SCAN or might become so, with any other spin that lay lowest in PBEsol but that neither of the two could hold, and the hybrid hasn't tested any other charge. The valence-band top is the perfect cell's highest level, moved by r²SCAN's step from its k-point to the true top, and the gap of 5.1 eV is HSE06's by our DFT code. These values leave out spin–orbit coupling, which narrows the ground state's gap by 0.07 eV.", "As the Fermi level rises through the gap, the defect's charge goes from +4 to +3, then +2, then +1, then −1, then −2, then −3. (+4/+3) lies 1.65 eV above the valence-band top and 3.41 eV below the conduction-band bottom. (+3/+2) lies 2.15 eV above the valence-band top and 2.91 eV below the conduction-band bottom. (+2/+1) lies 3.51 eV above the valence-band top and 1.55 eV below the conduction-band bottom. (+1/−1) lies 4.03 eV above the valence-band top and 1.03 eV below the conduction-band bottom. It takes more than one electron at once, but there the charge 0 lies 0.07 eV higher, so near that a negative U isn't shown. (−1/−2) lies 4.54 eV above the valence-band top and 0.52 eV below the conduction-band bottom. (−2/−3) lies 4.89 eV above the valence-band top and 0.17 eV below the conduction-band bottom.", "Counting from the valence-band top, the study from r²SCAN's energies, in the same gap, has (+4/+3) at 2.14 eV; (+3/+2) at 2.49 eV; (+2/+1) at 3.40 eV; (+1/−1) at 4.08 eV; (−1/−2) at 4.58 eV; (−2/−3) at 4.83 eV.", "At a charge of +4, it has 6 O at 1.73 to 2.46 Å, where Li had 6 O at 2.05 to 2.29 Å. At a charge of +3, with one unpaired electron and 89% of the atoms' spin on one V, it has 6 O at 1.75 to 2.12 Å, where Li had 6 O at 2.05 to 2.29 Å. At a charge of +2, with two unpaired electrons and 95% of the atoms' spin on one V, it has 6 O at 1.95 to 2.15 Å, where Li had 6 O at 2.05 to 2.29 Å. At a charge of +1, with three unpaired electrons and 86% of the atoms' spin on one V, it has 6 O at 2.05 to 2.17 Å, where Li had 6 O at 2.05 to 2.29 Å. At a charge of −1, with three unpaired electrons and 82% of the atoms' spin on one V, it has 6 O at 2.05 to 2.08 Å, where Li had 6 O at 2.05 to 2.29 Å.", "At a charge of −4, HSE06 leaves a force of 1.7 eV/Å, net of any in the perfect cell, on an atom of a localised state that misses being stable by 0.31 eV, so that state might gain up to some tenths of an eV by relaxing.", "Where V has a partly filled d or f shell, its levels are less sure, since its structures and spins come from semilocal functionals, and a hybrid too can misplace such a shell. That near the conduction-band bottom, and at so high a charge, (−2/−3) may not lie in the gap at all, given the error of the correction for the cell's size.", "In r²SCAN another spin lay about as low at a charge of −3. The hybrid may not have been run with that spin, so such a charge may be more stable than it seems here.", "In the study in r²SCAN, the last electron at a charge of −2 and −3 is bound hardly more deeply, if at all, than one that traps itself in the perfect crystal, which gains 0.86 eV with its self-interaction avoided. So it may belong or pass to the host, and those charges may not be stable. In such a compound of W, HSE06's gap may be too wide as well as too narrow, and the levels' depths err with it.", "The remaining notes are on the crystal's structure and ground state.", "Learned potentials relaxed some other structures of this formula and put them higher, and DFT didn't calculate them, so one may still be lower."]}, "run_times": {"this_property": ["Our DFT code, r²SCAN single point (20 atoms, 72 k-points): 14 s on 4 vCPUs (AMD EPYC).", "Our DFT code, HSE06 single point with band energies (20 atoms, 40 k-points, bands at 7 k-points): 95 s on 16 vCPUs (AMD EPYC).", "Our DFT code, r²SCAN single point with band energies (20 atoms, 120 k-points, bands at 4 k-points): 5 s on 16 vCPUs (AMD EPYC).", "Our DFT code, r²SCAN DFPT Γ-point phonons, permittivity and Born charges with their ground state (20 atoms, 72 k-points, further k-points of its own for the field's response): 46 s on 16 vCPUs (AMD EPYC).", "pydefect, finite-size charge corrections, 65 runs: 2 to 3 s each on 4 vCPUs, summing to 2.2 min.", "Its runs, timed or not, include those on the perfect crystal, and the semilocal search for the defect's structures."]}}